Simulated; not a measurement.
{"formula": "C12H17NO5S", "space_group": "P-1", "property": "electric field gradients and quadrupole couplings", "method": {"name": "r²SCAN+rVV10", "program": "dft", "known_error": "In our tests on 74 crystals, 83 quadrupole couplings of various elements lay typically 10% from the measured ones, and within 25% four times in five, though small ones can be far off."}, "notes": ["The gradients are for atoms at rest. Vzz is the tensor's principal value of largest size. A coupling is the size of eQVzz/h, for the isotope's tabulated quadrupole moment Q (Stone, IAEA, INDC(NDS)-0833, 2021). A site's number counts its element's sites in the structure's order.", "Our tests had no ²H, and no ¹⁴N in a molecule. Where water or a CH₃, NH₃ or NH₄ group turns, a measured coupling is an average, and can be far smaller.", "The remaining notes are on the crystal's structure and ground state.", "In a crystal of molecules, the gap in r²SCAN+rVV10 was typically 35 to 45% narrower than by G₀W₀ in our tests."], "caution": "Some of these results are doubtful; see the notes after them.", "values": {"sites": {"C1": {"Vzz_1e21_V_per_m2": 3.1, "asymmetry": 0.16}, "C2": {"Vzz_1e21_V_per_m2": 0.82, "asymmetry": 0.29}, "C3": {"Vzz_1e21_V_per_m2": 2.62, "asymmetry": 0.15}, "C4": {"Vzz_1e21_V_per_m2": 5.02, "asymmetry": 0.03}, "C5": {"Vzz_1e21_V_per_m2": 3.24, "asymmetry": 0.19}, "C6": {"Vzz_1e21_V_per_m2": 2.93, "asymmetry": 0.11}, "C7": {"Vzz_1e21_V_per_m2": -2.08, "asymmetry": 0.19}, "C8": {"Vzz_1e21_V_per_m2": 3.15, "asymmetry": 0.31}, "C9": {"Vzz_1e21_V_per_m2": 1.96, "asymmetry": 0.02}, "C10": {"Vzz_1e21_V_per_m2": 1.71, "asymmetry": 0.5}, "C11": {"Vzz_1e21_V_per_m2": -3.67, "asymmetry": 0.96}, "C12": {"Vzz_1e21_V_per_m2": 2.65, "asymmetry": 0.6}, "H1": {"Vzz_1e21_V_per_m2": 2.73, "asymmetry": 0.06, "isotope": "2H", "quadrupole_coupling_size_MHz": 0.189, "highest_NQR_line_MHz": 0.145}, "H2": {"Vzz_1e21_V_per_m2": 2.86, "asymmetry": 0.05, "isotope": "2H", "quadrupole_coupling_size_MHz": 0.198, "highest_NQR_line_MHz": 0.151}, "H3": {"Vzz_1e21_V_per_m2": 2.9, "asymmetry": 0.06, "isotope": "2H", "quadrupole_coupling_size_MHz": 0.2, "highest_NQR_line_MHz": 0.153}, "H4": {"Vzz_1e21_V_per_m2": 2.89, "asymmetry": 0.06, "isotope": "2H", "quadrupole_coupling_size_MHz": 0.2, "highest_NQR_line_MHz": 0.153}, "H5": {"Vzz_1e21_V_per_m2": 2.76, "asymmetry": 0.01, "isotope": "2H", "quadrupole_coupling_size_MHz": 0.191, "highest_NQR_line_MHz": 0.144}, "H6": {"Vzz_1e21_V_per_m2": 2.74, "asymmetry": 0.04, "isotope": "2H", "quadrupole_coupling_size_MHz": 0.189, "highest_NQR_line_MHz": 0.144}, "H7": {"Vzz_1e21_V_per_m2": 2.83, "asymmetry": 0.05, "isotope": "2H", "quadrupole_coupling_size_MHz": 0.195, "highest_NQR_line_MHz": 0.149}, "H8": {"Vzz_1e21_V_per_m2": 3.63, "asymmetry": 0.14, "isotope": "2H", "quadrupole_coupling_size_MHz": 0.251, "highest_NQR_line_MHz": 0.197}, "H9": {"Vzz_1e21_V_per_m2": 2.64, "asymmetry": 0.03, "isotope": "2H", "quadrupole_coupling_size_MHz": 0.183, "highest_NQR_line_MHz": 0.139}, "H10": {"Vzz_1e21_V_per_m2": 2.79, "asymmetry": 0.03, "isotope": "2H", "quadrupole_coupling_size_MHz": 0.193, "highest_NQR_line_MHz": 0.146}, "H11": {"Vzz_1e21_V_per_m2": 2.42, "asymmetry": 0.22, "isotope": "2H", "quadrupole_coupling_size_MHz": 0.168, "highest_NQR_line_MHz": 0.135}, "H12": {"Vzz_1e21_V_per_m2": 2.65, "asymmetry": 0.07, "isotope": "2H", "quadrupole_coupling_size_MHz": 0.183, "highest_NQR_line_MHz": 0.141}, "H13": {"Vzz_1e21_V_per_m2": 3.17, "asymmetry": 0.12, "isotope": "2H", "quadrupole_coupling_size_MHz": 0.219, "highest_NQR_line_MHz": 0.171}, "H14": {"Vzz_1e21_V_per_m2": 2.88, "asymmetry": 0.04, "isotope": "2H", "quadrupole_coupling_size_MHz": 0.199, "highest_NQR_line_MHz": 0.151}, "H15": {"Vzz_1e21_V_per_m2": 2.89, "asymmetry": 0.05, "isotope": "2H", "quadrupole_coupling_size_MHz": 0.2, "highest_NQR_line_MHz": 0.153}, "H16": {"Vzz_1e21_V_per_m2": 2.75, "asymmetry": 0.03, "isotope": "2H", "quadrupole_coupling_size_MHz": 0.19, "highest_NQR_line_MHz": 0.144}, "H17": {"Vzz_1e21_V_per_m2": 2.55, "asymmetry": 0.06, "isotope": "2H", "quadrupole_coupling_size_MHz": 0.176, "highest_NQR_line_MHz": 0.134}, "O1": {"Vzz_1e21_V_per_m2": 15.0, "asymmetry": 0.35, "isotope": "17O", "quadrupole_coupling_size_MHz": 9.31, "highest_NQR_line_MHz": 2.73}, "O2": {"Vzz_1e21_V_per_m2": 12.2, "asymmetry": 0.15, "isotope": "17O", "quadrupole_coupling_size_MHz": 7.56, "highest_NQR_line_MHz": 2.26}, "O3": {"Vzz_1e21_V_per_m2": 16.2, "asymmetry": 0.89, "isotope": "17O", "quadrupole_coupling_size_MHz": 10.0, "highest_NQR_line_MHz": 2.69}, "O4": {"Vzz_1e21_V_per_m2": -14.9, "asymmetry": 0.05, "isotope": "17O", "quadrupole_coupling_size_MHz": 9.24, "highest_NQR_line_MHz": 2.77}, "O5": {"Vzz_1e21_V_per_m2": 12.2, "asymmetry": 0.19, "isotope": "17O", "quadrupole_coupling_size_MHz": 7.56, "highest_NQR_line_MHz": 2.25}, "N": {"Vzz_1e21_V_per_m2": -8.47, "asymmetry": 0.37, "Vzz_axis": "at 70° to the line to its nearest atom, an H", "isotope": "14N", "quadrupole_coupling_size_MHz": 4.19, "highest_NQR_line_MHz": 3.53}, "S": {"Vzz_1e21_V_per_m2": -1.53, "asymmetry": 0.09, "isotope": "33S", "quadrupole_coupling_size_MHz": 2.57, "highest_NQR_line_MHz": 1.29}}}, "structure": {"cell": {"a": 4.669, "b": 11.046, "c": 12.382, "alpha": 95.28, "beta": 99.64, "gamma": 92.25}, "sites": [["C", "2i", 0.0423, 0.1915, 0.2549], ["C", "2i", 0.025, 0.527, 0.2448], ["C", "2i", 0.0529, 0.0325, 0.6683], ["C", "2i", 0.1359, 0.5481, 0.1405], ["C", "2i", 0.1619, 0.049, 0.3908], ["C", "2i", 0.1746, 0.8906, 0.803], ["C", "2i", 0.2072, 0.161, 0.3518], ["C", "2i", 0.2247, 0.0028, 0.7645], ["C", "2i", 0.2474, 0.3578, 0.5119], ["C", "2i", 0.3194, 0.2044, 0.8782], ["C", "2i", 0.4514, 0.6924, 0.0814], ["C", "2i", 0.4601, 0.0942, 0.8241], ["H", "2i", 0.0363, 0.4294, 0.9243], ["H", "2i", 0.0581, 0.39, 0.7204], ["H", "2i", 0.0814, 0.2791, 0.2257], ["H", "2i", 0.0888, 0.1197, 0.6375], ["H", "2i", 0.1525, 0.543, 0.7724], ["H", "2i", 0.0824, 0.3993, 0.4562], ["H", "2i", 0.1413, 0.2983, 0.5601], ["H", "2i", 0.1502, 0.2365, 0.0193], ["H", "2i", 0.1628, 0.2382, 0.8133], ["H", "2i", 0.1981, 0.4974, 0.3056], ["H", "2i", 0.1598, 0.9116, 0.0779], ["H", "2i", 0.2424, 0.4695, 0.1083], ["H", "2i", 0.2919, 0.1042, 1.007], ["H", "2i", 0.2894, 0.026, 0.4666], ["H", "2i", 0.3059, 0.8668, 0.8778], ["H", "2i", 0.3942, 0.4266, 0.5645], ["H", "2i", 0.4223, 0.8709, 0.2373], ["O", "2i", 0.3516, 0.6498, 0.1663], ["O", "2i", 0.3413, 0.7942, 0.492], ["O", "2i", 0.3522, 0.9595, 0.096], ["O", "2i", 0.371, 0.6534, 0.9858], ["O", "2i", 0.4233, 0.6511, 0.6378], ["N", "2i", 0.1711, 0.165, 0.964], ["S", "2i", 0.4598, 0.2693, 0.433]], "relaxed_in": "r²SCAN+rVV10", "starting_structure": "a measured one from the Crystallography Open Database"}, "ground_state": {"method": "r²SCAN+rVV10", "program": "dft", "energy_above_hull_meV_per_atom": 191, "magnetic_order": "none"}, "notes_on_the_results": {"notes": ["By Löwdin's projections, N's p orbital along the axis of Vzz holds 1.70 electrons, and the two across it 1.26 each on average. These counts move charge from anions to cations, so they compare only between sites with like neighbours, and to about 0.03 electron. In our tests such counts followed large changes of a gradient, but not always those of about 10%.", "Where the asymmetry is near 1, Vzz's sign and axis say little.", "The remaining notes are on the crystal's structure and ground state.", "Its volume ends 7% smaller than in the measured structure from which it began. The calculation leaves out thermal and zero-point expansion."]}, "run_times": {"this_property": ["r²SCAN+rVV10 single point with electric field gradients (72 atoms, 72 k-points): 19 s on 16 vCPUs (AMD EPYC).", "r²SCAN+rVV10 single point (72 atoms, 72 k-points): 48 s on 16 vCPUs (AMD EPYC).", "Together these used 18 vCPU-minutes."]}}